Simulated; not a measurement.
{"formula": "Ca2Y2Pd3", "space_group": "R-3m", "property": "optical response and colour of a metal", "method": {"name": "r²SCAN", "program": "dft", "known_error": "In our tests on 21 metals, its reflectance near 633 nm missed the measured one by 4 percentage points in the median, but by 19 to 28 in copper, TiN and AuAl₂, and in an earlier test by 38 in VN."}, "notes": ["The spectrum is that of independent particles, without local fields or spin–orbit coupling. The free electrons' damping isn't calculated, but taken as 0.1 eV. The transitions between bands are smeared by 0.1 eV, and their lifetimes, which would smooth peaks and dips, are left out.", "A reflectance is a flat surface's at normal incidence, and the colour is that of its mirror reflection in daylight. They and ε are means over polarisations. The film is free-standing and has that mean ε, and the sunlight is AM1.5G. The sphere is far smaller than the wavelength, and a value for a range is a mean over photon energy.", "The lowest plasmon is taken as the first energy at which ε₁ rises through zero with an ε₂ under 2, or under 5 if that zero is sharp. The strongest peak of energy loss can lie far higher. Over 8 eV ε₁ often grazes zero, so the plasmon can be many eV wide, and another zero could have counted. Its energy hasn't been tested against measurement."], "values": {"unscreened_plasma_energy_of_free_electrons_eV": 3.44, "least_unscreened_plasma_energy_over_polarisations_eV": 2.9, "polarisation_of_plasmon_and_onset": "across c", "lowest_plasmon_eV": 10.78, "interband_onset_eV": null, "reflectance_percent": {"450 nm": 40, "550 nm": 60, "633 nm": 62, "650 nm": 61}, "permittivity_at_633_nm": {"ε1": -8.0, "ε2": 13}, "interband_ε2": {"0.5 eV": 58, "0.75 eV": 55, "1 eV": 37, "1.25 eV": 21, "1.5 eV": 16, "2 eV": 12, "3 eV": 5.0, "5 eV": 5.9}, "plasmonic_quality_−ε1/ε2_at_633_nm": 0.64, "colour_CIELAB": {"L*": 81, "a*": -2, "b*": 18, "C*": 18}, "sunlight_absorbed_by_an_opaque_piece_percent": 39, "daylight_through_a_10_nm_film_percent": 44, "width_of_hyperbolic_range_eV": 0.0, "absorption_of_a_small_sphere_in_water_um2_per_um3": {"400 to 700 nm": 36, "700 to 1350 nm": 6.5}, "mean_interband_ε2_from_800_to_2500_nm": 37}, "structure": {"cell": {"a": 4.894, "c": 24.724}, "sites": [["Ca", "6c", 0, 0, 0.1262], ["Y", "6c", 0, 0, 0.3759], ["Pd", "3a", 0, 0, 0], ["Pd", "6c", 0, 0, 0.2583]], "relaxed_in": "r²SCAN", "starting_structure": "a calculated one from the Alexandria database"}, "ground_state": {"method": "r²SCAN", "program": "dft", "energy_above_hull_meV_per_atom": 55, "magnetic_order": "none"}, "notes_on_the_results": {"notes": ["The free electrons' plasma energy is 3.44 eV (3.7 across c and 2.9 along c). The plasmon is given for light polarised across c, where the crystal conducts best. That polarisation's ε₁ first rises through zero at 3.21 eV, but with an ε₂ of 4.6 that is too damped to count as a plasmon. With such a loss a zero counts only if its width is under a fifth of its energy, and this one's width is 1.49 eV. The lowest zero that is sharp, or has little loss, is the plasmon at 10.78 eV.", "Up to 8 eV, the mean ε₂ of the transitions between bands has local peaks of 7.6 at 4.6 eV and 8.2 at 5.6 eV. For light polarised across c, the ε₂ of the transitions between bands is already over 1 at 0.3 eV, the lowest energy that is looked at, so no onset is given. A clear window, in which it stays under 1 just above the plasmon, is looked for only where the plasmon lies under 5 eV.", "At 633 nm, depending on the polarisation, it reflects 61% across c and 64% along c, a contrast of 4 points by the unrounded values.", "Between 0.5 and 5 eV, a small sphere of it in water absorbs with its most prominent peak at 2.68 eV, where its cross-section for each volume is 53 μm² per μm³ and ε is −2.6 + 4.7i for the polarisation that absorbs most. The sphere's plasmon needs ε₁ near −3.5 and a small ε₂.", "From 0.55 eV to 0.85 eV, ε₁ is negative for one polarisation and positive for another, and that is the widest of several such stretches. But to count as hyperbolic it has to be larger in size than ε₂ in both, and no such range is 0.05 eV wide. Within that stretch it comes nearest at 0.72 eV, where ε is −21 + 67i across c and 8.1 + 44i along c."]}, "run_times": {"this_property": ["r²SCAN single point with independent-particle optics (7 atoms, 392 k-points, 132 bands, k·p interpolation between the k-points): 71 s on 4 vCPUs (AMD EPYC)."]}}